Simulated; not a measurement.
{"formula": "K2NpO2Cl4", "space_group": "C2/m", "property": "relaxed structure and formation energy", "method": {"name": "r²SCAN+rVV10", "program": "dft", "known_error": "On compounds of Pa to Cm in our tests, with or without rVV10, it missed over 50 measured formation enthalpies by 0.07 to 0.08 eV per atom and 147 volumes by 2.2% on average."}, "notes": ["The values with spin–orbit coupling rest on a further run, with no atom moved and the spins started along c. All the others leave it out. With Pa to Cm we haven't tested the coupling's effect on the formation energy against measurement, and it can differ much between functionals and between programs.", "The hull is built from a list of measured and predicted phases of these elements, in the same method. Most of those were relaxed by a learned potential and then loosely by DFT, which in a few left the potential's cell as it was.", "In our tests the cohesive energies of Th to Cm missed by up to 1 eV per atom.", "The formation energy is relative to bcc K, α-Np, O₂ molecules and Cl₂ molecules.", "Our list of phases has no other structure of this formula, so none was compared.", "A partly filled 5f shell has several states in r²SCAN, and a calculation can end in one that is up to 0.1 eV per atom above the lowest, with another gap and another ranking of the magnetic orders.", "The moments on neptunium are the spins alone, without the orbital moment, which opposes the spin and is usually as large or larger. The real moments on neptunium, and their order, may be quite different, or they may vanish.", "Neptunium has no stable isotope, so this crystal is radioactive.", "With spin–orbit coupling a gap in r²SCAN+rVV10 is usually too narrow, so it needn't be nearer the real one than the gap without.", "r²SCAN+rVV10 can choose the wrong magnetic order, or give one to a crystal that really has none."], "caution": "Some of these results are doubtful; see the notes after them.", "structure": {"cell": {"a": 11.035, "b": 7.362, "c": 5.348, "beta": 80.69}, "sites": [["K", "4i", 0.3349, 0, 0.3122], ["Np", "2a", 0, 0, 0], ["O", "4i", 0.1231, 0, 0.7459], ["Cl", "8j", 0.1098, 0.2628, 0.2165]], "relaxed_in": "r²SCAN+rVV10", "before_relaxation": {"source": "a calculated one, made by putting other elements into a structure from the Materials Project or the Crystallography Open Database and relaxing it with the learned potential PET-OMat", "space_group": "C2/m", "cell": {"a": 11.743, "b": 7.426, "c": 5.583, "beta": 91.78}, "sites": [["K", "4i", 0.3437, 0, 0.2591], ["Np", "2a", 0, 0, 0], ["O", "4i", 0.11, 0, 0.7862], ["Cl", "8j", 0.1132, 0.2594, 0.2359]]}}, "values": {"formation_energy_eV_per_atom": -2.424, "energy_above_hull_meV_per_atom": 0, "cohesive_energy_eV_per_atom": 4.39, "band_gap_eV": 1.27, "gap_is_direct": true, "least_direct_gap_eV": 1.27, "density_g_per_cm3": 3.79, "volume_Å3_per_atom": 23.82, "magnetic_order": "ferromagnetic", "kind_of_order_is_decided_in_this_method": false, "net_moment_μB_per_formula_unit": 1.0, "formation_energy_with_spin_orbit_eV_per_atom": -2.434, "band_gap_with_spin_orbit_eV": 0.94, "dimensions_of_bonding": 3, "is_polar": false, "nearest_neighbours_Å": {"Np–O": 1.76, "Np–Cl": 2.65, "K–O": 3.01}, "neighbours": {"K": "1 O at 3.01 Å and 8 Cl at 3.21 to 3.47 Å", "Np": "2 O at 1.76 Å (180° apart) and 4 Cl at 2.65 Å [NpO₂Cl₄ octahedron, uneven bonds, angles 86 to 94°]", "O": "1 Np at 1.76 Å and 1 K at 3.01 Å", "Cl": "1 Np at 2.65 Å and 4 K at 3.21 to 3.47 Å"}, "lowest_mixture_of_other_formulas": [{"formula": "NpO2Cl2", "space_group": "Pnma", "share_of_atoms": 0.556, "formation_energy_eV_per_atom": -2.423, "structure_is_by_analogy": true}, {"formula": "KCl", "space_group": "Fm-3m", "share_of_atoms": 0.444, "formation_energy_eV_per_atom": -2.288, "structure_is_from": "the Materials Project"}], "energy_above_that_mixture_meV_per_atom": -61}, "notes_on_the_results": {"notes": ["DFT reaches this structure both by itself and after a learned potential has taken the relaxation's first steps. No distortion of lower symmetry was looked for, except any that an order of spins or orbitals brings, so the crystal may be unstable against one.", "Another state ties with parallel spins, which are shown by convention.", "The lowest orders that were compared lie within 1 meV per magnetic atom of each other, so in this method the crystal would order only below about 10 K, if at all, unless other pairs of spins couple more strongly.", "The relaxed crystal is itself among the listed phases, one from OQMD.", "The magnetic order is undecided, since the lowest states are too close to rank with confidence.", "The gap depends on the order: in r²SCAN+rVV10 and on the same k-points, another state, with opposed spins and no net moment, has a gap that is 0.08 eV wider.", "The band gap is direct, at the zone-boundary point k = (0.5, 0.5, 0). Both edges of the gap belong to the majority spin. The valence bands are as high at Γ, to within 0.01 eV. r²SCAN puts the filled 5f levels of neptunium too high and the empty ones too low, so the real gap may be much wider than r²SCAN's, as it was by 1.5 to 2 eV in our tests of three dioxides. Here k is in the reciprocal axes of the conventional cell."]}, "run_times": {"relaxation_and_ground_state": ["The learned potential PET-OMat, first guess at the structure, which DFT may not use (9 atoms): 10 s on 4 vCPUs (AMD EPYC).", "r²SCAN+rVV10 single point, 7 runs (9 atoms): from 19 s (50 k-points, light settings) to 64 s (36 k-points, spin-polarised) on 4 vCPUs (Intel Xeon), summing to 4.4 min.", "r²SCAN+rVV10 single point, 29 runs (spin-polarised): from 9 s (18 atoms, 24 k-points, light settings) to 2.2 min (18 atoms, 126 k-points) on 16 vCPUs (Intel Xeon), summing to 15 min.", "r²SCAN+rVV10 relaxation, 5 runs (spin-polarised): from 13 s (9 atoms, 30 k-points, 2 steps) to 4.4 min (18 atoms, 24 k-points, 12 steps) on 16 vCPUs (Intel Xeon), summing to 8.4 min.", "r²SCAN+rVV10 single point with band energies, 2 runs (9 atoms, 252 k-points, spin-polarised): 46 s (bands at 26 k-points) and 57 s (bands at 80 k-points) on 16 vCPUs (Intel Xeon).", "r²SCAN+rVV10 single point with band energies (9 atoms, 30 k-points, bands at 17 k-points, spin-polarised): 62 s on 4 vCPUs (Intel Xeon).", "r²SCAN+rVV10+SOC single point with band energies, 2 runs (9 atoms, 30 k-points): 46 s (bands at 17 k-points) and 85 s (with a search for the band edges over many further k-points) on 16 vCPUs.", "Together these used 7.7 vCPU-hours."]}}